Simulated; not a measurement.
{"formula": "Nb3WMo2", "space_group": "Imma", "property": "optical response and colour of a metal", "method": {"name": "r²SCAN", "program": "dft", "known_error": "In our tests on 21 metals, its reflectance near 633 nm missed the measured one by 4 percentage points in the median, but by 19 to 28 in copper, TiN and AuAl₂, and in an earlier test by 38 in VN."}, "notes": ["The spectrum is that of independent particles, without local fields or spin–orbit coupling. The free electrons' damping isn't calculated, but taken as 0.1 eV. The transitions between bands are smeared by 0.1 eV, and their lifetimes, which would smooth peaks and dips, are left out.", "A reflectance is a flat surface's at normal incidence, and the colour is that of its mirror reflection in daylight. They and ε are means over polarisations. The film is free-standing and has that mean ε, and the sunlight is AM1.5G. The sphere is far smaller than the wavelength, and a value for a range is a mean over photon energy.", "The lowest plasmon is taken as the first energy at which ε₁ rises through zero with an ε₂ under 2, or under 5 if that zero is sharp. The strongest peak of energy loss can lie far higher. Over 8 eV ε₁ often grazes zero, so the plasmon can be many eV wide, and another zero could have counted. Its energy hasn't been tested against measurement."], "structure": {"cell": {"a": 4.556, "b": 6.443, "c": 13.669}, "sites": [["Nb", "4a", 0, 0, 0], ["Nb", "8h", 0, 0.0011, 0.3337], ["W", "4e", 0, 0.25, 0.8326], ["Mo", "4e", 0, 0.25, 0.1665], ["Mo", "4e", 0, 0.25, 0.5008]], "relaxed_in": "r²SCAN", "starting_structure": "a calculated one from the Alexandria database"}, "values": {"unscreened_plasma_energy_of_free_electrons_eV": 7.79, "least_unscreened_plasma_energy_over_polarisations_eV": 7.34, "polarisation_of_plasmon_and_onset": "along b", "lowest_plasmon_eV": 11.67, "interband_onset_eV": null, "reflectance_percent": {"450 nm": 56, "550 nm": 53, "633 nm": 57, "650 nm": 59}, "permittivity_at_633_nm": {"ε1": -3.8, "ε2": 19}, "interband_ε2": {"0.5 eV": 55, "0.75 eV": 33, "1 eV": 27, "1.25 eV": 27, "1.5 eV": 28, "2 eV": 19, "3 eV": 21, "5 eV": 21}, "plasmonic_quality_−ε1/ε2_at_633_nm": 0.2, "colour_CIELAB": {"L*": 79, "a*": 2, "b*": -2, "C*": 3}, "sunlight_absorbed_by_an_opaque_piece_percent": 32, "daylight_through_a_10_nm_film_percent": 21, "width_of_hyperbolic_range_eV": 0.0, "absorption_of_a_small_sphere_in_water_um2_per_um3": {"400 to 700 nm": 12, "700 to 1350 nm": 3.8}, "mean_interband_ε2_from_800_to_2500_nm": 31}, "ground_state": {"method": "r²SCAN", "program": "dft", "energy_above_hull_meV_per_atom": 10, "magnetic_order": "none"}, "notes_on_the_results": {"notes": ["The free electrons' plasma energy is 7.79 eV (7.3 along a, 8.2 along b and 7.8 along c). The plasmon is given for light polarised along b, where the crystal conducts best. That polarisation's ε₁ first rises through zero at 2.15 eV, but with an ε₂ of 20 that is too damped to count as a plasmon. The lowest zero that is sharp, or has little loss, is the plasmon at 11.67 eV.", "Up to 8 eV, the mean ε₂ of the transitions between bands has local peaks of 23 at 2.6 eV and 22 at 4.2 eV. For light polarised along b, the ε₂ of the transitions between bands is already over 1 at 0.3 eV, the lowest energy that is looked at, so no onset is given. A clear window, in which it stays under 1 just above the plasmon, is looked for only where the plasmon lies under 5 eV.", "The absorption of a small sphere of it in water has no strong, clear peak between 0.5 and 5 eV, but rises to 25 μm² per μm³ by 5 eV. The sphere's plasmon needs ε₁ near −3.5 and a small ε₂."]}, "run_times": {"this_property": ["r²SCAN single point with independent-particle optics (12 atoms, 320 k-points, 160-point k-mesh for the optics, 204 bands, k·p interpolation between the k-points): 3.9 min on 4 vCPUs (AMD EPYC)."]}}